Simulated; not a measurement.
{"formula": "Cu2TiS3", "space_group": "Cc", "property": "electric field gradients and quadrupole couplings", "method": {"name": "r²SCAN", "program": "dft", "known_error": "In our tests on 74 crystals, 83 quadrupole couplings of various elements lay typically 10% from the measured ones, and within 25% four times in five, though small ones can be far off."}, "notes": ["The gradients are for atoms at rest. Vzz is the tensor's principal value of largest size. A coupling is the size of eQVzz/h, for the isotope's tabulated quadrupole moment Q (Stone, IAEA, INDC(NDS)-0833, 2021). A site's number counts its element's sites in the structure's order.", "The remaining notes are on the crystal's structure and ground state.", "r²SCAN puts Cu's and Ag's filled d levels too high, so such a compound's gap is typically 0.6 to 1.1 eV too narrow, and can close."], "caution": "The crystal's structure or ground state is in some doubt; see the notes after the results.", "values": {"sites": {"Cu1": {"Vzz_1e21_V_per_m2": 2.64, "asymmetry": 0.24, "Vzz_axis": "at 62° to its shortest bond (to S)", "isotope": "63Cu", "quadrupole_coupling_size_MHz": 14.1, "highest_NQR_line_MHz": 7.09}, "Cu2": {"Vzz_1e21_V_per_m2": 1.73, "asymmetry": 0.15, "Vzz_axis": "at 78° to its shortest bond (to S)", "isotope": "63Cu", "quadrupole_coupling_size_MHz": 9.18, "highest_NQR_line_MHz": 4.61}, "Ti": {"Vzz_1e21_V_per_m2": -2.01, "asymmetry": 0.68, "isotope": "49Ti", "quadrupole_coupling_size_MHz": 12.0, "highest_NQR_line_MHz": 2.45}, "S1": {"Vzz_1e21_V_per_m2": -1.83, "asymmetry": 0.34, "isotope": "33S", "quadrupole_coupling_size_MHz": 3.07, "highest_NQR_line_MHz": 1.57}, "S2": {"Vzz_1e21_V_per_m2": -2.96, "asymmetry": 0.27, "isotope": "33S", "quadrupole_coupling_size_MHz": 4.97, "highest_NQR_line_MHz": 2.52}, "S3": {"Vzz_1e21_V_per_m2": -2.16, "asymmetry": 0.69, "isotope": "33S", "quadrupole_coupling_size_MHz": 3.62, "highest_NQR_line_MHz": 1.95}}}, "structure": {"cell": {"a": 6.416, "b": 11.195, "c": 6.571, "beta": 109.07}, "sites": [["Cu", "4a", 0, 0.0863, 0], ["Cu", "4a", 0.0186, 0.248, 0.5033], ["Ti", "4a", 0.0217, 0.4166, 0.0121], ["S", "4a", 0.3848, 0.087, 0.1329], ["S", "4a", 0.3931, 0.4169, 0.1328], ["S", "4a", 0.3946, 0.2457, 0.6365]], "relaxed_in": "r²SCAN", "starting_structure": "a calculated one from the Open Quantum Materials Database"}, "ground_state": {"method": "r²SCAN", "program": "dft", "energy_above_hull_meV_per_atom": 41, "magnetic_order": "none"}, "notes_on_the_results": {"notes": ["By Löwdin's projections, Cu1's d orbitals hold 9.74 electrons, and dxy + dx²−y² − (dxz + dyz)/2 − dz² is +0.01, with z along the axis of Vzz; Cu2's d orbitals hold 9.74 electrons, and dxy + dx²−y² − (dxz + dyz)/2 − dz² is 0.00, with z along the axis of Vzz. These counts move charge from anions to cations, so they compare only between sites with like neighbours, and to about 0.03 electron. A positive imbalance makes Vzz more positive, but uneven p orbitals, which aren't counted, often outweigh it.", "The remaining notes are on the crystal's structure and ground state.", "Another structure of this formula, one built by analogy with a form of Cu₂TiTe₃, in space group C2/m, lies 21 meV per atom below the crystal."]}, "run_times": {"this_property": ["r²SCAN single point with electric field gradients (12 atoms, 192 k-points): 53 s on 4 vCPUs (Intel Xeon).", "r²SCAN single point (12 atoms, 192 k-points): 62 s on 4 vCPUs (Intel Xeon).", "Together these used 7.7 vCPU-minutes."]}}